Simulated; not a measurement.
{"formula": "Cs2RbPu3F12", "space_group": "R-3m", "property": "Bader charges", "method": {"name": "r²SCAN+U (U = 1 eV on Pu), with Bader's analysis of the density", "program": "our DFT code", "known_error": "In our tests on over 100 crystals, our DFT code's and VASP's mean charges of an element differed by 0.01 e in the median, and by about 0.3 e at most, in perchlorates, where our DFT code's match a calculation with all the electrons."}, "notes": ["A Bader charge is not an oxidation state: in a salt it's usually smaller, and in an alloy it also counts how the atoms share the space.", "Our own script averages the atoms' charges, and gives any maximum of the density on a bond between two like atoms of a non-metal or metalloid to those atoms.", "The values leave out spin–orbit coupling.", "The remaining notes are on the crystal's structure and ground state.", "With spin–orbit coupling a gap in r²SCAN+U is usually too narrow, so it needn't be nearer the real one than the gap without.", "r²SCAN+U can choose the wrong magnetic order, or give one to a crystal that really has none."], "caution": "The crystal's structure or ground state is in some doubt; see the notes after the results.", "structure": {"cell": {"a": 8.783, "c": 19.524}, "sites": [["Cs", "6c", 0, 0, 0.3738], ["Rb", "3a", 0, 0, 0], ["Pu", "9d", 0.5, 0, 0.5], ["F", "18h", 0.1218, 0.8782, 0.1416], ["F", "18h", 0.144, 0.856, 0.7212]], "relaxed_in": "r²SCAN+U (U = 1 eV on Pu)", "starting_structure": "a calculated one from the Alexandria database"}, "values": {"mean_charges_e": {"Cs": 0.94, "Rb": 0.92, "Pu": 2.29, "F": -0.81}, "mean_basin_volumes_Å3": {"Cs": 41.5, "Rb": 27.7, "Pu": 19.6, "F": 19.7}}, "ground_state": {"method": "r²SCAN+U", "program": "our DFT code", "energy_above_hull_meV_per_atom": 134, "magnetic_order": "ferromagnetic", "kind_of_order_is_decided_in_this_method": false}, "notes_on_the_results": {"notes": ["The basins leave out 7% of the cell, where the density is under 0.001 electrons per bohr³.", "The remaining notes are on the crystal's structure and ground state.", "The ground state's moments on plutonium are the spins alone, without the orbital moments that spin–orbit coupling brings. The real moments on plutonium, and their order, may be quite different, or they may vanish.", "The magnetic order is undecided, since the lowest states are too close to rank with confidence.", "An order of the f orbitals shifts atoms by up to 0.02 Å, which is averaged out in the structure that is given."]}, "run_times": {"this_property": ["Our DFT code, r²SCAN+U single point with Bader charges (18 atoms, 256 k-points, spin-polarised): 2.5 min on 16 vCPUs (Intel Xeon)."]}}